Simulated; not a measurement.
{"formula": "La2Pd5Ge", "space_group": "I4mm", "property": "Bader charges", "method": {"name": "r²SCAN, with Bader's analysis of the density", "program": "our DFT code", "known_error": "In our tests on over 100 crystals, our DFT code's and VASP's mean charges of an element differed by 0.01 e in the median, and by about 0.3 e at most, in perchlorates, where our DFT code's match a calculation with all the electrons."}, "notes": ["Sites are numbered by element in the order of the structure's list, and are given only where an element's atoms differ by 0.05 e or more.", "A Bader charge is not an oxidation state: in a salt it's usually smaller, and in an alloy it also counts how the atoms share the space.", "Our own script averages the atoms' charges, and gives any maximum of the density on a bond between two like atoms of a non-metal or metalloid to those atoms.", "Electrons between the atoms, as in an electride, count as an atom's unless the density has a maximum there."], "values": {"mean_charges_e": {"La": 1.6, "Pd": -0.62, "Ge": -0.1}, "charges_of_unlike_sites_e": {"Pd1": -0.57, "Pd2": -0.63}, "mean_basin_volumes_Å3": {"La": 20.3, "Pd": 20.4, "Ge": 19.5}}, "structure": {"cell": {"a": 6.157, "c": 8.559}, "sites": [["La", "4b", 0, 0.5, 0], ["Pd", "2a", 0, 0, -0.0017], ["Pd", "8c", 0.222, 0.222, 0.7454], ["Ge", "2a", 0, 0, 0.3059]], "relaxed_in": "r²SCAN", "starting_structure": "a calculated one from the Alexandria database"}, "ground_state": {"method": "r²SCAN", "program": "our DFT code", "energy_above_hull_meV_per_atom": 88, "magnetic_order": "none"}, "run_times": {"this_property": ["Our DFT code, r²SCAN single point with Bader charges (8 atoms, 8×8×8 k-mesh): 31 s on 4 vCPUs (Intel Xeon)."]}}